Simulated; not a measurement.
{"formula": "Ba2AuTe2F2", "space_group": "P-4m2", "property": "lattice thermal conductivity", "of": {"temperature_K": 600}, "method": {"name": "the phonons' Boltzmann equation with three-phonon, four-phonon and isotope scattering but none by electrons, and wave-like tunnelling between branches, on forces from r²SCAN+rVV10", "program": "The DFT code, phono3py 4.13 and FourPhonon 1.3, with our own scripts for the force constants", "known_error": "In our tests near 300 K, some in PBEsol, crystals that were too anharmonic for this method or had imaginary modes came out at 0.3 to 4 times the measured value."}, "notes": ["The crystal is taken as perfectly ordered, and any mixing of its elements on one kind of site, as in a solid solution, would usually lower the conductivity, and greatly if their masses differ widely.", "The supercells' electrons are smeared by 0.2 eV, which weakens any anomaly that comes from the Fermi surface.", "Wavevectors q are in the reciprocal axes of the conventional cell.", "The values leave out spin–orbit coupling."], "caution": "Some of these results are doubtful; see the notes after them.", "values": {"conductivity_W_per_m_K": null}, "structure": {"cell": {"a": 4.617, "c": 8.577}, "sites": [["Ba", "2g", 0, 0.5, 0.3423], ["Au", "1a", 0, 0, 0], ["Te", "2g", 0, 0.5, 0.8357], ["F", "1c", 0.5, 0.5, 0.5], ["F", "1d", 0, 0, 0.5]], "relaxed_in": "r²SCAN+rVV10", "starting_structure": "a calculated one from the Open Quantum Materials Database"}, "ground_state": {"method": "r²SCAN+rVV10", "program": "dft", "energy_above_hull_meV_per_atom": 57, "magnetic_order": "none"}, "notes_on_the_results": {"notes": ["The conductivity isn't settled, since in displacements as large as thermal motion's at 600 K the cubic forces are 39.6% of the harmonic ones, and we trust force constants of the lattice at rest only up to 30%. The fitted force constants give no imaginary phonon.", "Its phonons' widths are on average 9.5% of their frequencies, where we trust this perturbation theory only up to 8%. The solution itself came to 0.73 W/(m K), as a mean over directions. That and the figures below may be far off, and count as no values. In our tests, crystals that were too anharmonic mostly came out at 0.4 to 0.9 times their measured conductivities, but CuI at 4 times. The force constants were fitted to the forces in 148 randomly displaced supercells, without the long-range forces of Born charges, which need a gap.", "By direction, the solution came to 0.83 W/(m K) in the plane of a and b, and 0.53 along c.", "In r²SCAN+rVV10 the crystal has no gap, or one of under 0.1 eV. Heat that electrons carry, which is most of a good metal's, is left out, and so is their scattering of phonons. In our test, InAs, InSb and black phosphorus, whose calculated gaps are under 0.1 eV, came within 13% of their measured conductivities. Cu, TiC and θ-TaN came within 15% of the lattice's part in published calculations that have that scattering, but W was 4 times as high. Al was about 2 to 3.5 times as high as published even without it. TiN, HfN, TaC and NbC, which were checked for their high values, were 4 to 9 times as high as published lattice parts.", "The heat capacity is 1.57 MJ/(m³ K). In displacements as large as classical thermal motion's, the cubic forces are 40% of the harmonic ones. The strongest bonds set that figure, which says little of a loosely held atom. Over all the modes, most of which carry little heat, the phonons' widths are on average 9.5% of their frequencies. Four-phonon collisions make 15% of the scattering of those that carry the heat.", "Half of the heat is carried by phonons below 25 cm⁻¹, and nine tenths below 68, in a spectrum that reaches 253 and whose widest gap runs from 159 to 187. Half is carried by free paths of over 17 nm, in modes that hold 0.50% of the heat capacity. Half is carried by phonons that are faster than 1.7 km/s, and half by those that live longer than 9.3 ps. These medians follow whichever modes still carry the heat, so more scattering can raise them.", "By frequency, in steps of 20 cm⁻¹ from zero, the shares of the heat are 39, 40, 8, 6, 2 and 2%, with 3% above 120. By branch, counted from the lowest at each wavevector, the first 6 carry 31, 22, 30, 3, 3 and 2%, and the other 15 together 9%.", "These are the 8 modes with the largest shares of the heat on this mesh of 1,575 wavevectors, each with its number of equivalent wavevectors, its frequency, speed and lifetime, and their joint share: branch 3 at q = (1/15, 0, 0), ×4, 17 cm⁻¹, 3.4 km/s, 47 ps, 8.8%; branch 3 at q = (1/15, 0, 1/7), ×8, 25 cm⁻¹, 3.3 km/s, 13 ps, 4.2%; branch 3 at q = (0, 0, 1/7), ×2, 15 cm⁻¹, 2.6 km/s, 56 ps, 3.6%; branch 1 at q = (1/15, 0, 0), ×4, 9 cm⁻¹, 1.8 km/s, 53 ps, 2.8%; branch 1 at q = (1/15, 0, 1/7), ×8, 9 cm⁻¹, 1.2 km/s, 61 ps, 2.6%; branch 3 at q = (1/15, 1/15, 0), ×4, 24 cm⁻¹, 3.3 km/s, 16 ps, 2.4%; branch 3 at q = (1/15, 1/15, 1/7), ×8, 30 cm⁻¹, 3.1 km/s, 9.4 ps, 2.4%; branch 2 at q = (1/15, 0, 0), ×4, 10 cm⁻¹, 2.0 km/s, 36 ps, 2.4%. The modes nearest Γ also stand for the longer waves that the mesh misses, so their shares, and those of the lowest frequencies, depend on the mesh. The four-phonon rates are sampled at random, so the lifetime and share of a mode that is scattered mostly that way can be far off.", "It would be 17% higher without four-phonon scattering, the same with one isotope of each element, and 1% lower by relaxation times, which treat every collision as resisting the flow. Tunnelling between modes gives 14% of it, or 0.10 W/(m K), which is left out of the shares of the heat above. Our own correction for the longest sound waves, which phono3py's mesh samples poorly, gives 13% of the conductivity. In grains of 100 nm, whose walls scatter every phonon, it is 0.57 W/(m K), or 78% as much. That includes 0.10 W/(m K) of tunnelling, which was calculated again with the walls' scattering added to the modes' widths. Of the heat in those grains, tunnelling aside, half is carried below 30 cm⁻¹ and nine tenths below 78, and the lowest three branches carry 77%. With tunnelling, the conductivity within such a grain is 0.65 W/(m K) along a, 0.65 along b and 0.41 along c. Tunnelling isn't calculated again for the mean values without four-phonon scattering and with one isotope of each element, but is held at 0.10 W/(m K).", "By the fitted force constants, the lowest optical mode at Γ is 48 cm⁻¹, moving the atoms mostly perpendicular to c, with 44% of its kinetic energy on Te, 41% on Au and 14% on Ba; and the lowest mode of the waves that double the cell, at Z, is 31 cm⁻¹, moving the atoms mostly perpendicular to c, with 40% of its kinetic energy on Au, 30% on Ba and 27% on Te. Under 40 cm⁻¹ the fit can be off by tens of cm⁻¹, and can hide a weak instability. A mode can be low because its atoms are heavy, so these shares needn't show which atom is held most loosely.", "At 600 K its phonons are strongly damped. Heat then also shifts their frequencies, which is left out, and can change the value by a third or more.", "A separate calculation of its harmonic spectrum, by frozen waves, found no imaginary mode at its own wavevectors."]}, "run_times": {"this_property": ["Drawing of randomly displaced supercells: 1 s on 4 vCPUs (AMD EPYC).", "r²SCAN+rVV10 single point, 152 runs: from 7 s (21 atoms, 36 k-points) to 1.7 min (35 atoms, 36 k-points) on 16 vCPUs, summing to 68 min.", "phono3py and FourPhonon, phonon Boltzmann transport with three-phonon scattering and randomly sampled four-phonon processes, after a fit of force constants to given forces (7 atoms, 1,575 three-phonon q-points): 2.5 min on 16 vCPUs (AMD EPYC).", "Together these used 19 vCPU-hours."]}}